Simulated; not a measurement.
{"formula": "TiFeAl5", "space_group": "P4/mmm", "property": "magnetic ordering temperature, exchange couplings and magnons", "method": {"name": "r²SCAN linear response, with a classical Monte Carlo", "program": "The DFT code and UppASD 6.0.2"}, "notes": ["The spins are turned slightly, with all the electrons free to relax, and the energy is mapped on E = −Σ J e·e over pairs of unit vectors, so a positive J favours parallel spins.", "The Curie–Weiss temperature is much rougher than an ordering temperature, and can have the wrong sign where couplings compete.", "A coupling's neighbours are the number of such pairs that an atom of its first site has, on average.", "The remaining notes are on the crystal's structure and ground state.", "r²SCAN puts the magnetic metals Cr, Fe and Co too low in energy beside many of their compounds, so one that has been made can seem unstable, most of all where that element is among its competing phases.", "r²SCAN can give a metal moments that are too large, or that the real one lacks, and can choose the wrong order."], "caution": "Some of these results are doubtful; see the notes after them.", "structure": {"cell": {"a": 4.043, "c": 6.564}, "sites": [["Ti", "1a", 0, 0, 0], ["Fe", "1b", 0, 0, 0.5], ["Al", "1c", 0.5, 0.5, 0], ["Al", "4i", 0, 0.5, 0.2986]], "relaxed_in": "r²SCAN", "starting_structure": "a calculated one from the Alexandria database"}, "values": {"neel_temperature_K": 508, "mean_field_temperature_K": 640, "curie_weiss_temperature_K": -315, "model_keeps_the_order": true, "magnon_bandwidth_meV": 346, "fastest_magnon_speed_km_per_s": 150, "slowest_magnon_speed_km_per_s": 110, "mean_spins_with_what_they_induce_μB": {"Fe": 1.03}, "chief_couplings": [{"pair": "Fe–Fe", "distance_Å": 4.04, "neighbours": 4, "spins": "opposed", "J_meV": -26.2}, {"pair": "Fe–Fe", "distance_Å": 5.72, "neighbours": 4, "spins": "parallel", "J_meV": 3.2}, {"pair": "Fe–Fe", "distance_Å": 6.56, "neighbours": 2, "spins": "opposed", "J_meV": 2.0}, {"pair": "Fe–Fe", "distance_Å": 7.71, "neighbours": 8, "spins": "parallel", "J_meV": 1.8}, {"pair": "Fe–Fe", "distance_Å": 8.09, "neighbours": 4, "spins": "parallel", "J_meV": 2.9}, {"pair": "Fe–Fe", "distance_Å": 8.71, "neighbours": 8, "spins": "opposed", "J_meV": -2.2}]}, "ground_state": {"method": "r²SCAN", "program": "dft", "energy_above_hull_meV_per_atom": 42, "magnetic_order": "antiferromagnetic"}, "notes_on_the_results": {"notes": ["The state that began with all its spins parallel has moments of quite other sizes, and lies 59 meV per spin above this order in r²SCAN, which is far less than in the model. So its spins don't follow the model, and none of these values can be relied on.", "In this calculation it is a metal.", "All of one atom's couplings add up to: Fe +165 meV. In such a sum each counts as positive where it favours this order. The model fades them out between 12 and 24 Å, and each sum is of the faded ones, though the chief couplings are given whole. In the model, parallel spins lie 123 meV per spin above this order, with the structure held.", "In the model this order is stable against every small turn, so no spiral, canting or other order lies lower.", "Moments this small change their size as they turn, which the model leaves out, so the temperatures may be wrong by a factor of two or more.", "The magnons are from linear spin-wave theory without anisotropy. The higher magnons would be broadened by the electrons' spin flips. The model holds these small moments at a fixed size, so its magnons may be far off.", "The response is on a k-mesh of 432 points, with a smearing of 0.1 eV.", "A metal's distant couplings converge slowly. In our test on 142 metals of up to 16 atoms, by the force theorem, a k-mesh 1.5 times as fine, with the couplings faded out by 36 Å, changed the mean-field temperature by a median 1%. It changed those stiffnesses and magnon speeds that we would give as values by a median 3%, and one in ten by over 14%, and it reversed the order's stability against small turns in 9 of the metals."]}, "run_times": {"this_property": ["r²SCAN single point (14 atoms, 75 k-points, spin-polarised, light settings): 11 s on 4 vCPUs (AMD EPYC).", "r²SCAN single point with exchange couplings (14 atoms, 432 k-points, spin-polarised): 11 min on 4 vCPUs (Intel Xeon).", "UppASD, classical Heisenberg Monte Carlo temperature scan with the model's ground state and spin waves (2 spins and 522 couplings per cell, supercells of some thousands of spins): 6.5 min on 2 vCPUs (AMD EPYC).", "Together these used 58 vCPU-minutes."]}}